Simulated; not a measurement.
{"formula": "HfTi3O8", "space_group": "P-1", "property": "point defect", "of": {"defect": "interstitial Ti"}, "method": {"name": "r²SCAN supercell at one k-point, searched from several starting structures in PBEsol, relaxed in VASP, given its energies by single points in our DFT code, corrected for its size, and set against HSE06's band edges", "program": "VASP 6.6.1 for the supercells' structures, with our DFT code for their energies, our DFT code for the band edges and the permittivity, and pydefect 0.10.1 for the correction", "known_error": "This sort of defect wasn't checked systematically, but donors' levels deeper than 0.1 eV were 0.4 eV from measured ones on average, and anion vacancies' 0.6 eV; formation energies were 0.5 eV off for Schottky and Frenkel pairs, nearly all in halides, and a like calculation of neutral oxygen vacancies was 0.8 eV off. All those tests but the oxygen vacancies' had VASP's energies for the supercells, and not our DFT code's. The cells weren't relaxed again in our DFT code, which would usually change the energies only slightly. A capture's relaxation and emission peak are more sensitive to that."}, "notes": ["Charges from +4 to +2 were calculated, in a supercell of 96 atoms whose images lie 10.3 Å apart. There, at one mean-value k-point, away from Γ, VASP relaxed six defect structures with PBEsol, and then, with r²SCAN, the best at each charge that the defect held. A relaxation stops, often at its first step in the second functional, once it is predicted to gain under 4 meV more in the first or 8 meV in the second, and that gain is counted. One that runs out of steps may have up to 50 meV left. The size correction (after Kumagai and Oba) uses a static permittivity of 20 to 37 by axis.", "Where Ti has a partly filled d or f shell, its levels are less sure, since r²SCAN misplaces such a shell.", "Each charge's spin was chosen in PBEsol, at a k-point that splits degenerate levels, so a higher one may be the true one. Only its likeliest places were calculated, so a lower one may have been missed. Only the nearest neighbours are listed, so longer bonds may be left out. In such a compound of Ti, HSE06's gap may be too wide as well as too narrow, and the levels' depths err with it. The edges' error also passes into the formation energies of charged states, and of those with a shallow or localised carrier.", "The remaining notes are on the crystal's structure and ground state.", "The gap in r²SCAN is typically 20 to 30% too narrow, by our tests."], "caution": "Some of these results are doubtful; see the notes after them.", "structure": {"cell": {"a": 4.891, "b": 5.16, "c": 9.853, "alpha": 91.16, "beta": 90.99, "gamma": 99.23}, "sites": [["Hf", "2i", 0.2148, 0.2923, 0.228], ["Ti", "2i", 0.2172, 0.2761, 0.7245], ["Ti", "2i", 0.2349, 0.7904, 0.5234], ["Ti", "2i", 0.2372, 0.7901, 0.0265], ["O", "2i", 0.0377, 0.0412, 0.3764], ["O", "2i", 0.0461, 0.0427, 0.8702], ["O", "2i", 0.0598, 0.5562, 0.3781], ["O", "2i", 0.0687, 0.5327, 0.881], ["O", "2i", 0.4231, 0.6312, 0.6524], ["O", "2i", 0.4411, 0.1368, 0.5934], ["O", "2i", 0.4409, 0.6567, 0.1605], ["O", "2i", 0.4441, 0.1448, 0.0863]], "relaxed_in": "r²SCAN", "starting_structure": "an ordered model of a disordered alloy, made by putting other elements into a structure from the Materials Project or the Crystallography Open Database and relaxing it with the learned potential PET-OMat"}, "values": {"host_band_gap_eV": 4.06, "stable_charges": [4, 3, 2, 1], "further_charges_may_be_stable": true, "transition_levels": [{"charges": "+4/+3", "above_valence_band_eV": 2.5, "below_conduction_band_eV": 1.56}, {"charges": "+3/+2", "above_valence_band_eV": 3.14, "below_conduction_band_eV": 0.92}, {"charges": "+2/+1", "above_valence_band_eV": null, "below_conduction_band_eV": null}], "formation_energy_with_fermi_level_at_valence_band_top_eV": {"+4": -10.37, "+3": -7.87, "+2": -4.73, "+1": null}, "formation_energy_with_fermi_level_in_mid_gap_eV": -2.25, "growth_for_these_energies": {"favours_the_defect": "most", "chemical_potentials_from_elements_at_0_K_eV": {"Ti": -1.98}, "in_equilibrium_with": ["the phases into which the crystal would decompose, in its place", "solid HfO₂ from the Materials Project", "solid Ti₅O₉"]}, "opposite_growth": {"chemical_potentials_from_elements_at_0_K_eV": {"Ti": -7.78}, "in_equilibrium_with": ["the phases into which the crystal would decompose, in its place", "O₂ gas at 1000 K and 1 bar", "solid HfO₂ from the Materials Project"], "adds_to_formation_energy_eV": 5.8}, "unpaired_electrons": {"+4": 0, "+3": 1, "+2": 0}, "capture_of_a_carrier": {"charge_before": 3, "captures": "hole", "zero_phonon_line_eV": 2.5, "relaxation_energy_eV": null, "mean_phonon_energy_meV": null, "huang_rhys_factor": null, "classical_barrier_to_nonradiative_capture_eV": null, "emission_peak_if_radiative_eV": null, "emission_width_at_300_K_eV": null}}, "ground_state": {"method": "r²SCAN", "program": "our DFT code", "energy_above_hull_meV_per_atom": 50, "magnetic_order": "none"}, "notes_on_the_results": {"notes": ["Aligned by the mean electrostatic potential, HSE06's valence-band top lies 0.63 eV below r²SCAN's, and its conduction-band bottom 0.57 eV above r²SCAN's, whose gap is 2.85 eV with the supercell's settings. These values leave out spin–orbit coupling, which hardly changes the ground state's gap. Unless it is said below, a deep level stays put while those edges move, so its depth changes by that edge's shift.", "The formation energies and levels are from single points in our DFT code with r²SCAN, at the same k-point, on the structures that VASP relaxed: the perfect cell's and the defect's at charges of +4, +3 and +2. The elements' energies are our DFT code's too, as the chemical potentials are. The structures, the spins, the orbitals that decide which states count, the band masses and the relaxation that follows a capture are VASP's. So are r²SCAN's own gap and band edges above.", "The level (+2/+1) isn't settled: at a charge of +1, its electron might trap itself in so polar a crystal, and no distortion that would trap it was calculated. It isn't known whether the defect can turn negative.", "At a charge of +4, it has 6 O at 1.88 to 2.23 Å, and one Ti atom has moved 0.7 Å away from it. At a charge of +3, with one unpaired electron and 89% of the atoms' spin on two Ti, it has 6 O at 1.91 to 2.17 Å. At a charge of +2, it has 7 O at 1.95 to 2.21 Å and 1 Ti at 2.35 Å.", "These energies put the crystal 50 meV per atom above its competing phases of other formulas, so it is taken as level with them, which narrows the chemical potentials' range or fixes them. From its element at 0 K, whatever else that would form, it costs 1.98 eV less.", "At a charge of +3 the defect can capture a hole from the valence-band top, which frees 2.50 eV. The energy that the atoms then give to phonons is too sensitive to the small forces that were left on the initial structure, so it isn't given, and nor is what follows from it. Any error in HSE06's gap passes into these energies.", "These further numbers aren't settled. With a calculated band mass of 8.8 free-electron masses, a hydrogen-like model would bind the electron at a charge of +1 by roughly 0.61 eV, though it doesn't hold for so tight an orbit.", "Whether a charge more negative than +1 is stable isn't known, since that turns on an energy that this method can't give.", "These numbers aren't settled, and are only for information. With the Fermi level at the valence-band top, the formation energy came out at −0.84 eV or less at a charge of +1 and 3.13 eV or less at 0. A bound isn't a run's energy, but that of the next charge with a weakly bound carrier added.", "O₂ is taken as no richer than at 1000 K and 1 bar, and all else is at 0 K. With the Fermi level less than 2.62 eV above the valence-band top its energy is below zero, so it would form until it had pushed the Fermi level back. No growth is in equilibrium with so unstable a crystal. Its own atoms' chemical potentials are on average 0.05 eV higher than those that are used, and one element's may be several times that, which would shift the formation energies, but not the levels."]}, "run_times": {"this_property": ["Our DFT code, r²SCAN single point, 5 runs: from 13 s (24 atoms, 40 k-points) to 2.5 min (97 atoms, 1 k-point, spin-polarised, charged cell) on 4 vCPUs, summing to 5.7 min.", "Our DFT code, HSE06 single point with band energies (24 atoms, 50 k-points, bands at 5 k-points): 3.5 min on 16 vCPUs (AMD EPYC).", "Our DFT code, r²SCAN single point with band energies (24 atoms, 96 k-points, bands at 4 k-points): 9 s on 16 vCPUs (AMD EPYC).", "Our DFT code, r²SCAN DFPT Γ-point phonons, permittivity and Born charges with their ground state (24 atoms, 64 k-points, 64-point k-mesh for the density and further k-points of its own for the field's response): 1.7 min on 16 vCPUs (AMD EPYC).", "pydefect, finite-size charge corrections, 11 runs: 2 s each on 4 vCPUs (Intel Xeon), summing to 22 s.", "Its runs, timed or not, include those on the perfect crystal, and any on an element, but not those behind its hull of competing phases."]}}